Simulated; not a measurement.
{"series": "on several surfaces: W(NtBu)₂(NMe₂)₂ dissociates at its bond to NMe₂", "what_changes": "the surface", "about": "These values are gathered from the members' own records, and the series may have further members that aren't given here. A pair of members is compared in the methods that have both. The methods disagree on it if two put it in opposite orders, each by more than any stated margin, and it's otherwise too close to tell if one is within that margin. Signs are counted likewise. A percentage is null where the mean size is within the margin. Agreement between methods doesn't show that they're right.", "quantities": [{"quantity": "the barrier from the lowest earlier minimum on the surface to the saddle, in eV", "methods_and_checks": ["Plane-wave PAW DFT on slabs in VASP 6.6.1, with no zero-point terms. A learned potential proposed the structures, r²SCAN+rVV10 converged them, and any other method is a single point on those. This sort of step missed our check against measurements. Against 2 measured activation energies of water's and methanol's sticking on Si(001), with zero-point terms added, r²SCAN+rVV10 was off by 0.45 eV on average (123% of their mean size), and too low in each. On the same structures the error was 0.27 eV (74%) in HSE06-D3(BJ), 0.33 eV (92%) in rev-vdW-DF2, 0.15 eV (40%) in RPBE. An apparent activation energy of sticking is only a rough measure of the saddle's energy from the gas. No precursor was checked. These checks, and any counts of repeated searches, are from calculations in our DFT code, another code. On our DFT code's structures for 81 cases, VASP's barriers and energies differed from that code's by a mean 0.016 eV in r²SCAN+rVV10 (1.4% of their mean size), by 0.009 eV or less in HSE06-D3(BJ) and RPBE (under 1%), and by 0.031 eV in rev-vdW-DF2 (3%). In the 38 quickest of 64 cases that were repeated whole, r²SCAN+rVV10's values differed by a median 0.013 eV (1%). But three of those searches ended with another path or site, and had values up to fourfold, or 1.5 eV, apart. RPBE has no dispersion term, so can put a state that dispersion binds, as it does a large adsorbed molecule, far too high. The methods' agreement is therefore also counted without it."], "members": [{"member": "bare Si(100), with buckled dimers (p(2×2))", "note": "Its own record lists a doubt. Its saddle is very loose, or another motion's.", "r²SCAN+rVV10": 1.44, "HSE06-D3(BJ)": 1.41, "rev-vdW-DF2": 1.1, "RPBE": 0.71}, {"member": "bare α-Al₂O₃(0001)", "r²SCAN+rVV10": 0.51, "HSE06-D3(BJ)": 0.49, "rev-vdW-DF2": 0.43, "RPBE": 0.41}], "agreement": {"margin": 0.03, "all methods but RPBE": {"on_each_member's_sign": {"agree": 2, "disagree": 0}, "on_each_pair's_order": {"agree": 1, "disagree": 0}}, "all methods": {"on_each_member's_sign": {"agree": 2, "disagree": 0}, "on_each_pair's_order": {"agree": 1, "disagree": 0}}, "HSE06-D3(BJ) against r²SCAN+rVV10": {"on_each_member's_sign": {"agree": 2, "disagree": 0}, "on_each_pair's_order": {"agree": 1, "disagree": 0}, "mean_difference": -0.025, "mean_absolute_difference_as_percent_of_the_mean_size": 2.6, "mean_absolute_difference_in_changes_between_members_as_percent_of_their_mean_size": 1.1}, "rev-vdW-DF2 against r²SCAN+rVV10": {"on_each_member's_sign": {"agree": 2, "disagree": 0}, "on_each_pair's_order": {"agree": 1, "disagree": 0}, "mean_difference": -0.21, "mean_absolute_difference_as_percent_of_the_mean_size": 21.5, "mean_absolute_difference_in_changes_between_members_as_percent_of_their_mean_size": 28.0}, "RPBE against r²SCAN+rVV10": {"on_each_member's_sign": {"agree": 2, "disagree": 0}, "on_each_pair's_order": {"agree": 1, "disagree": 0}, "mean_difference": -0.415, "mean_absolute_difference_as_percent_of_the_mean_size": 42.6, "mean_absolute_difference_in_changes_between_members_as_percent_of_their_mean_size": 67.7}}}, {"quantity": "the largest rise on the whole way from the reactants to the products, any desorption included, in eV", "methods_and_checks": ["Plane-wave PAW DFT on slabs in VASP 6.6.1, with no zero-point terms. A learned potential proposed the structures, r²SCAN+rVV10 converged them, and any other method is a single point on those. This sort of step missed our check against measurements. Against 2 measured activation energies of water's and methanol's sticking on Si(001), with zero-point terms added, r²SCAN+rVV10 was off by 0.45 eV on average (123% of their mean size), and too low in each. On the same structures the error was 0.27 eV (74%) in HSE06-D3(BJ), 0.33 eV (92%) in rev-vdW-DF2, 0.15 eV (40%) in RPBE. An apparent activation energy of sticking is only a rough measure of the saddle's energy from the gas. No precursor was checked. These checks, and any counts of repeated searches, are from calculations in our DFT code, another code. On our DFT code's structures for 81 cases, VASP's barriers and energies differed from that code's by a mean 0.016 eV in r²SCAN+rVV10 (1.4% of their mean size), by 0.009 eV or less in HSE06-D3(BJ) and RPBE (under 1%), and by 0.031 eV in rev-vdW-DF2 (3%). In the 38 quickest of 64 cases that were repeated whole, r²SCAN+rVV10's values differed by a median 0.013 eV (1%). But three of those searches ended with another path or site, and had values up to fourfold, or 1.5 eV, apart. RPBE has no dispersion term, so can put a state that dispersion binds, as it does a large adsorbed molecule, far too high. The methods' agreement is therefore also counted without it."], "members": [{"member": "bare Si(100), with buckled dimers (p(2×2))", "note": "Its own record lists a doubt. Its saddle is very loose, or another motion's.", "r²SCAN+rVV10": 1.44, "HSE06-D3(BJ)": 1.41, "rev-vdW-DF2": 1.1, "RPBE": 0.71}, {"member": "bare α-Al₂O₃(0001)", "r²SCAN+rVV10": 0.51, "HSE06-D3(BJ)": 0.49, "rev-vdW-DF2": 0.43, "RPBE": 0.41}], "agreement": {"margin": 0.03, "all methods but RPBE": {"on_each_member's_sign": {"agree": 2, "disagree": 0}, "on_each_pair's_order": {"agree": 1, "disagree": 0}}, "all methods": {"on_each_member's_sign": {"agree": 2, "disagree": 0}, "on_each_pair's_order": {"agree": 1, "disagree": 0}}, "HSE06-D3(BJ) against r²SCAN+rVV10": {"on_each_member's_sign": {"agree": 2, "disagree": 0}, "on_each_pair's_order": {"agree": 1, "disagree": 0}, "mean_difference": -0.025, "mean_absolute_difference_as_percent_of_the_mean_size": 2.6, "mean_absolute_difference_in_changes_between_members_as_percent_of_their_mean_size": 1.1}, "rev-vdW-DF2 against r²SCAN+rVV10": {"on_each_member's_sign": {"agree": 2, "disagree": 0}, "on_each_pair's_order": {"agree": 1, "disagree": 0}, "mean_difference": -0.21, "mean_absolute_difference_as_percent_of_the_mean_size": 21.5, "mean_absolute_difference_in_changes_between_members_as_percent_of_their_mean_size": 28.0}, "RPBE against r²SCAN+rVV10": {"on_each_member's_sign": {"agree": 2, "disagree": 0}, "on_each_pair's_order": {"agree": 1, "disagree": 0}, "mean_difference": -0.415, "mean_absolute_difference_as_percent_of_the_mean_size": 42.6, "mean_absolute_difference_in_changes_between_members_as_percent_of_their_mean_size": 67.7}}}, {"quantity": "the saddle's energy from the gas, in eV", "methods_and_checks": ["Plane-wave PAW DFT on slabs in VASP 6.6.1, with no zero-point terms. A learned potential proposed the structures, r²SCAN+rVV10 converged them, and any other method is a single point on those. This sort of step missed our check against measurements. Against 2 measured activation energies of water's and methanol's sticking on Si(001), with zero-point terms added, r²SCAN+rVV10 was off by 0.45 eV on average (123% of their mean size), and too low in each. On the same structures the error was 0.27 eV (74%) in HSE06-D3(BJ), 0.33 eV (92%) in rev-vdW-DF2, 0.15 eV (40%) in RPBE. An apparent activation energy of sticking is only a rough measure of the saddle's energy from the gas. No precursor was checked. These checks, and any counts of repeated searches, are from calculations in our DFT code, another code. On our DFT code's structures for 81 cases, VASP's barriers and energies differed from that code's by a mean 0.016 eV in r²SCAN+rVV10 (1.4% of their mean size), by 0.009 eV or less in HSE06-D3(BJ) and RPBE (under 1%), and by 0.031 eV in rev-vdW-DF2 (3%). In the 38 quickest of 64 cases that were repeated whole, r²SCAN+rVV10's values differed by a median 0.013 eV (1%). But three of those searches ended with another path or site, and had values up to fourfold, or 1.5 eV, apart. RPBE has no dispersion term, so can put a state that dispersion binds, as it does a large adsorbed molecule, far too high. The methods' agreement is therefore also counted without it."], "members": [{"member": "bare Si(100), with buckled dimers (p(2×2))", "note": "Its own record lists a doubt. Its saddle is very loose, or another motion's.", "r²SCAN+rVV10": -3.01, "HSE06-D3(BJ)": -3.26, "rev-vdW-DF2": -2.75, "RPBE": -0.08}, {"member": "bare α-Al₂O₃(0001)", "r²SCAN+rVV10": -3.55, "HSE06-D3(BJ)": -3.6, "rev-vdW-DF2": -3.19, "RPBE": 0.02}], "agreement": {"margin": 0.03, "all methods but RPBE": {"on_each_member's_sign": {"agree": 2, "disagree": 0}, "on_each_pair's_order": {"agree": 1, "disagree": 0}}, "all methods": {"on_each_member's_sign": {"agree": 1, "disagree": 0, "too_close_to_tell": 1}, "on_each_pair's_order": {"agree": 0, "disagree": 1}}, "HSE06-D3(BJ) against r²SCAN+rVV10": {"on_each_member's_sign": {"agree": 2, "disagree": 0}, "on_each_pair's_order": {"agree": 1, "disagree": 0}, "mean_difference": -0.15, "mean_absolute_difference_as_percent_of_the_mean_size": 4.6, "mean_absolute_difference_in_changes_between_members_as_percent_of_their_mean_size": 37.0}, "rev-vdW-DF2 against r²SCAN+rVV10": {"on_each_member's_sign": {"agree": 2, "disagree": 0}, "on_each_pair's_order": {"agree": 1, "disagree": 0}, "mean_difference": 0.31, "mean_absolute_difference_as_percent_of_the_mean_size": 9.5, "mean_absolute_difference_in_changes_between_members_as_percent_of_their_mean_size": 18.5}, "RPBE against r²SCAN+rVV10": {"on_each_member's_sign": {"agree": 1, "disagree": 0, "too_close_to_tell": 1}, "on_each_pair's_order": {"agree": 0, "disagree": 1}, "mean_difference": 3.25, "mean_absolute_difference_as_percent_of_the_mean_size": 99.1, "mean_absolute_difference_in_changes_between_members_as_percent_of_their_mean_size": 118.5}}}, {"quantity": "the adsorption energy, in eV", "methods_and_checks": ["Plane-wave PAW DFT on slabs in VASP 6.6.1, with no zero-point terms. A learned potential proposed the structures, r²SCAN+rVV10 converged them, and any other method is a single point on those. This sort of step missed our check against measurements. Against 2 measured activation energies of water's and methanol's sticking on Si(001), with zero-point terms added, r²SCAN+rVV10 was off by 0.45 eV on average (123% of their mean size), and too low in each. On the same structures the error was 0.27 eV (74%) in HSE06-D3(BJ), 0.33 eV (92%) in rev-vdW-DF2, 0.15 eV (40%) in RPBE. An apparent activation energy of sticking is only a rough measure of the saddle's energy from the gas. No precursor was checked. These checks, and any counts of repeated searches, are from calculations in our DFT code, another code. On our DFT code's structures for 81 cases, VASP's barriers and energies differed from that code's by a mean 0.016 eV in r²SCAN+rVV10 (1.4% of their mean size), by 0.009 eV or less in HSE06-D3(BJ) and RPBE (under 1%), and by 0.031 eV in rev-vdW-DF2 (3%). In the 38 quickest of 64 cases that were repeated whole, r²SCAN+rVV10's values differed by a median 0.013 eV (1%). But three of those searches ended with another path or site, and had values up to fourfold, or 1.5 eV, apart. RPBE has no dispersion term, so can put a state that dispersion binds, as it does a large adsorbed molecule, far too high. The methods' agreement is therefore also counted without it."], "members": [{"member": "bare Si(100), with buckled dimers (p(2×2))", "note": "Its own record lists a doubt. In its adsorbed state the surface is already a radical, so the gas has begun to react.", "r²SCAN+rVV10": -4.45, "HSE06-D3(BJ)": -4.67, "rev-vdW-DF2": -3.85, "RPBE": -0.79}, {"member": "bare α-Al₂O₃(0001)", "r²SCAN+rVV10": -4.06, "HSE06-D3(BJ)": -4.09, "rev-vdW-DF2": -3.62, "RPBE": -0.39}], "agreement": {"margin": 0.03, "all methods but RPBE": {"on_each_member's_sign": {"agree": 2, "disagree": 0}, "on_each_pair's_order": {"agree": 1, "disagree": 0}}, "all methods": {"on_each_member's_sign": {"agree": 2, "disagree": 0}, "on_each_pair's_order": {"agree": 1, "disagree": 0}}, "HSE06-D3(BJ) against r²SCAN+rVV10": {"on_each_member's_sign": {"agree": 2, "disagree": 0}, "on_each_pair's_order": {"agree": 1, "disagree": 0}, "mean_difference": -0.125, "mean_absolute_difference_as_percent_of_the_mean_size": 2.9, "mean_absolute_difference_in_changes_between_members_as_percent_of_their_mean_size": 48.7}, "rev-vdW-DF2 against r²SCAN+rVV10": {"on_each_member's_sign": {"agree": 2, "disagree": 0}, "on_each_pair's_order": {"agree": 1, "disagree": 0}, "mean_difference": 0.52, "mean_absolute_difference_as_percent_of_the_mean_size": 12.2, "mean_absolute_difference_in_changes_between_members_as_percent_of_their_mean_size": 41.0}, "RPBE against r²SCAN+rVV10": {"on_each_member's_sign": {"agree": 2, "disagree": 0}, "on_each_pair's_order": {"agree": 1, "disagree": 0}, "mean_difference": 3.67, "mean_absolute_difference_as_percent_of_the_mean_size": 86.1, "mean_absolute_difference_in_changes_between_members_as_percent_of_their_mean_size": 2.6}}}, {"quantity": "the reaction energy, in eV", "methods_and_checks": ["Plane-wave PAW DFT on slabs in VASP 6.6.1, with no zero-point terms. A learned potential proposed the structures, r²SCAN+rVV10 converged them, and any other method is a single point on those. This sort of step missed our check against measurements. Against 2 measured activation energies of water's and methanol's sticking on Si(001), with zero-point terms added, r²SCAN+rVV10 was off by 0.45 eV on average (123% of their mean size), and too low in each. On the same structures the error was 0.27 eV (74%) in HSE06-D3(BJ), 0.33 eV (92%) in rev-vdW-DF2, 0.15 eV (40%) in RPBE. An apparent activation energy of sticking is only a rough measure of the saddle's energy from the gas. No precursor was checked. These checks, and any counts of repeated searches, are from calculations in our DFT code, another code. On our DFT code's structures for 81 cases, VASP's barriers and energies differed from that code's by a mean 0.016 eV in r²SCAN+rVV10 (1.4% of their mean size), by 0.009 eV or less in HSE06-D3(BJ) and RPBE (under 1%), and by 0.031 eV in rev-vdW-DF2 (3%). In the 38 quickest of 64 cases that were repeated whole, r²SCAN+rVV10's values differed by a median 0.013 eV (1%). But three of those searches ended with another path or site, and had values up to fourfold, or 1.5 eV, apart. RPBE has no dispersion term, so can put a state that dispersion binds, as it does a large adsorbed molecule, far too high. The methods' agreement is therefore also counted without it."], "members": [{"member": "bare Si(100), with buckled dimers (p(2×2))", "note": "Its own record lists a doubt.", "r²SCAN+rVV10": -4.35, "HSE06-D3(BJ)": -4.74, "rev-vdW-DF2": -4.03, "RPBE": -1.35}, {"member": "bare α-Al₂O₃(0001)", "r²SCAN+rVV10": -4.32, "HSE06-D3(BJ)": -4.41, "rev-vdW-DF2": -3.94, "RPBE": -0.77}], "agreement": {"margin": 0.03, "all methods but RPBE": {"on_each_member's_sign": {"agree": 2, "disagree": 0}, "on_each_pair's_order": {"agree": 0, "disagree": 0, "too_close_to_tell": 1}}, "all methods": {"on_each_member's_sign": {"agree": 2, "disagree": 0}, "on_each_pair's_order": {"agree": 0, "disagree": 0, "too_close_to_tell": 1}}, "HSE06-D3(BJ) against r²SCAN+rVV10": {"on_each_member's_sign": {"agree": 2, "disagree": 0}, "on_each_pair's_order": {"agree": 0, "disagree": 0, "too_close_to_tell": 1}, "mean_difference": -0.24, "mean_absolute_difference_as_percent_of_the_mean_size": 5.5, "mean_absolute_difference_in_changes_between_members_as_percent_of_their_mean_size": null}, "rev-vdW-DF2 against r²SCAN+rVV10": {"on_each_member's_sign": {"agree": 2, "disagree": 0}, "on_each_pair's_order": {"agree": 0, "disagree": 0, "too_close_to_tell": 1}, "mean_difference": 0.35, "mean_absolute_difference_as_percent_of_the_mean_size": 8.1, "mean_absolute_difference_in_changes_between_members_as_percent_of_their_mean_size": null}, "RPBE against r²SCAN+rVV10": {"on_each_member's_sign": {"agree": 2, "disagree": 0}, "on_each_pair's_order": {"agree": 0, "disagree": 0, "too_close_to_tell": 1}, "mean_difference": 3.27, "mean_absolute_difference_as_percent_of_the_mean_size": 75.5, "mean_absolute_difference_in_changes_between_members_as_percent_of_their_mean_size": null}}}]}